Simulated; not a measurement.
{"formula": "ZrSeS2", "space_group": "P2_1/m", "property": "surface energy and band edges", "of": {"face": "(1 0 2)", "termination": "half a plane of S, with Se at 0.98 Å, half a plane of S at 1.23 Å and Zr at 1.84 Å beneath it as cut"}, "method": {"name": "r²SCAN+rVV10 on a slab, with HSE06 for the band edges that are marked so", "program": "dft", "known_error": "In our tests on ten faces, ionisation energies were on average 0.4 eV off in HSE06 and 0.8 in r²SCAN, and up to 1.1 and 1.7 too low (MgO), and seven faces' affinities 0.3 and 0.4 eV off on average, and up to 0.9 and 1.2; the surface energy is untested."}, "notes": ["Layers, chains or molecules can stay where the learned potential left them, with forces under the limit, so the outer atoms' moves are unsure.", "The cut isn't flat, but goes round some atoms.", "The cut breaks 3.6 Zr–Se (2.84 Å) bonds per nm², for the two new faces together.", "The slab is bare and stoichiometric. A learned potential (PET-OMat) chose its cut and starting positions, from which r²SCAN+rVV10 relaxed it, with its middle held. A reconstruction may have been missed."], "caution": "The crystal's structure or ground state is in some doubt; see the notes after the results.", "values": {"surface_energy_J_per_m2": 0.35, "ionisation_energy_eV": 5.56, "electron_affinity_eV": 4.68, "ionisation_energy_hse06_eV": 5.76, "electron_affinity_hse06_eV": 4.48, "gap_at_face_eV": 0.87, "tensile_surface_stress_averaged_over_directions_N_per_m": 0.3, "outer_atoms_move_out_from_slab_middle_A": {"S": 0.02}}, "structure": {"cell": {"a": 5.345, "b": 3.687, "c": 9.122, "beta": 97.41}, "sites": [["Zr", "2e", 0.2139, 0.25, 0.3357], ["Se", "2e", 0.7367, 0.25, 0.4409], ["S", "2e", 0.0201, 0.25, 0.8316], ["S", "2e", 0.6325, 0.25, 0.8355]], "relaxed_in": "r²SCAN+rVV10", "starting_structure": "a calculated one from the Open Quantum Materials Database", "slab": {"atoms": 48, "thickness_A": 19.4, "surface_cell": {"a": 3.69, "b": 14.92, "gamma": 90.0}}}, "ground_state": {"method": "r²SCAN+rVV10", "program": "dft", "energy_above_hull_meV_per_atom": 54, "magnetic_order": "none"}, "notes_on_the_results": {"notes": ["Another cut of this face gives 0.38 J/m².", "The remaining notes are on the crystal's structure and ground state.", "The crystal lies 54 meV per atom above another structure of this formula, one from our own calculations in space group P2_1/m too but with its atoms arranged differently.", "At its size, the gap in r²SCAN+rVV10 is typically 20 to 40% too narrow, by our tests, and can be under half the real one."]}, "run_times": {"this_property": ["The learned potential PET-OMat, first guess at the structure, which DFT may not use (8 atoms): 10 s on 4 vCPUs (Intel Xeon).", "The learned potential PET-OMat, screening and relaxations of candidate slabs, 3 runs (at most 128 atoms): from 70 s (1 face) to 1.9 min (13 faces) on 16 vCPUs, summing to 4.3 min.", "r²SCAN+rVV10 relaxation in a fixed cell (16 atoms, 30 k-points, cell with vacuum, 4 steps): 24 s on 4 vCPUs (Intel Xeon).", "r²SCAN+rVV10 relaxation in a fixed cell, 9 runs (cell with vacuum): from 20 s (24 atoms, 30 k-points, 2 steps) to 55 s (48 atoms, 12 k-points, 5 steps) on 16 vCPUs (Intel Xeon), summing to 5.9 min.", "r²SCAN+rVV10 single point, 6 runs: from 15 s (8 atoms, 192 k-points) to 43 s (24 atoms, 10 k-points, cell with vacuum) on 4 vCPUs (Intel Xeon), summing to 2.3 min.", "r²SCAN+rVV10 single point, 12 runs (cell with vacuum): from 18 s (24 atoms, 24 k-points) to 70 s (40 atoms, 24 k-points) on 16 vCPUs (Intel Xeon), summing to 6.9 min.", "r²SCAN+rVV10 single point with band energies, 5 runs (cell with vacuum): from 30 s (24 atoms, 48 k-points, bands at 33 k-points) to 2.3 min (48 atoms, 16 k-points, bands at 21 k-points) on 16 vCPUs, summing to 6.7 min.", "r²SCAN+rVV10 single point with band energies, 2 runs (8 atoms, bands at 1 k-point): 8 s (80 k-points) and 10 s (120 k-points) on 4 vCPUs (Intel Xeon).", "HSE06 single point with band energies (8 atoms, 80 k-points, bands at 3 k-points): 24 s on 16 vCPUs (AMD EPYC).", "HSE06 single point, 5 runs (cell with vacuum): from 31 s (16 atoms, 15 k-points) to 2.7 min (32 atoms, 10 k-points) on 16 vCPUs (Intel Xeon), summing to 9.7 min.", "Together these used 9.2 vCPU-hours.", "These runs were for 5 cuts of its faces together."]}}